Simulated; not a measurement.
{"formula": "InVO4", "space_group": "Cmcm", "property": "point defect", "of": {"defect": "O vacancy", "site": ["O", "8f", 0, 0.248, 0.0458]}, "method": {"name": "r²SCAN supercell at one k-point, searched from several starting structures in PBEsol, corrected for its size, and set against HSE06's band edges", "program": "VASP 6.6.1, with our DFT code for the band edges and the permittivity, and pydefect 0.10.1 for the correction", "known_error": "Seven anion vacancies' levels were 0.6 eV from measured ones on average; formation energies were 0.5 eV off for Schottky and Frenkel pairs, nearly all in halides, and a like calculation of neutral oxygen vacancies was 0.8 eV off."}, "notes": ["The remaining notes are on the crystal's structure and ground state.", "In our tests on thirteen oxides of pentavalent V, the gap in r²SCAN was from 13% narrower than the measured one to 30% wider, and more often wider."], "caution": "Some of these results are doubtful; see the notes after them.", "values": {"host_band_gap_eV": 4.71, "stable_charges": [2, 1, 0, -1], "transition_levels": [{"charges": "+2/+1", "above_valence_band_eV": 2.59, "below_conduction_band_eV": 2.12}, {"charges": "+1/0", "above_valence_band_eV": 2.91, "below_conduction_band_eV": 1.8}, {"charges": "0/-1", "above_valence_band_eV": 3.76, "below_conduction_band_eV": 0.95}], "formation_energy_with_fermi_level_at_valence_band_top_eV": {"+2": -3.2, "+1": -0.61, "0": 2.31, "-1": 6.07}, "formation_energy_with_fermi_level_in_mid_gap_eV": 1.51, "growth_for_these_energies": {"favours_the_defect": "most", "chemical_potentials_from_elements_at_0_K_eV": {"O": -2.26}, "in_equilibrium_with": ["solid In₂O₃ from the Materials Project", "solid V₅O₉"]}, "opposite_growth": {"chemical_potentials_from_elements_at_0_K_eV": {"O": -1.1}, "in_equilibrium_with": ["O₂ gas at 1000 K and 1 bar"], "adds_to_formation_energy_eV": 1.16}, "unpaired_electrons": {"+2": 0, "+1": 1, "0": 0, "-1": 1}}, "structure": {"cell": {"a": 5.745, "b": 8.523, "c": 6.645}, "sites": [["In", "4a", 0, 0, 0], ["V", "4c", 0, 0.3599, 0.25], ["O", "8f", 0, 0.248, 0.0458], ["O", "8g", 0.2431, 0.9752, 0.25]], "relaxed_in": "r²SCAN", "starting_structure": "a measured one from the Crystallography Open Database"}, "ground_state": {"method": "r²SCAN", "program": "our DFT code", "energy_above_hull_meV_per_atom": 0, "magnetic_order": "none"}, "notes_on_the_results": {"notes": ["Charges from +2 to −4 were calculated, in a supercell of 72 atoms whose images lie 9.6 Å apart. There, at one mean-value k-point, away from Γ, VASP relaxed about 21 defect structures with PBEsol, and then, with r²SCAN, the best at each charge that the defect held. A relaxation stops, often at its first step in the second functional, once it is predicted to gain under 4 meV more in the first or 8 meV in the second, and that gain is counted. One that runs out of steps may have up to 50 meV left. The size correction (after Kumagai and Oba) uses a static permittivity of 7.9 to 10.8 by axis. Of two sites it is on the one that is lowest at a charge of +2, by 0.78 eV in PBEsol. Its other charges were started only there, and on another site its levels may differ.", "Aligned by the mean electrostatic potential, HSE06's valence-band top lies 0.67 eV below r²SCAN's, and its conduction-band bottom 0.47 eV above r²SCAN's, whose gap is 3.57 eV with the supercell's settings. Unless it is said below, a deep level stays put while those edges move, so its depth changes by that edge's shift.", "At a charge of +2, one O atom nearby moves 2.3 Å, into the empty site (so that the vacancy is then on that atom's site), and then has 1 V at 1.64 Å. At a charge of +1, with one unpaired electron and 84% of the atoms' spin on one V, its nearest V (at first 1.66 Å away) moves about 0.1 Å outwards. At a charge of 0, its nearest V (at first 1.66 Å away) moves about 0.05 Å inwards. At a charge of −1, with one unpaired electron and 85% of the atoms' spin on one V, its nearest V (at first 1.66 Å away) moves by under 0.05 Å on average.", "No figures are given for its capture of a hole at a charge of +1, since its two charges' structures may be different orientations of the defect.", "Where this defect's charge is +2, an atom has left its site, or a carrier lies some way off, so the defect has no clear centre. The size correction's point charge is then put at whichever of several places, among the defect's parts, makes the correction largest. One point charge describes so extended a defect only roughly, so that energy and its levels are less sure.", "With the Fermi level at the valence-band top, the formation energy is 12.15 eV at a charge of −2. By these runs that charge is never stable, and in a larger cell the defect may not keep it.", "O₂ is taken as no richer than at 1000 K and 1 bar, and all else is at 0 K. With the Fermi level less than 1.60 eV above the valence-band top its energy is below zero, so it would form until it had pushed the Fermi level back.", "At a charge of +2 the vacancy has moved from the site that is named to a neighbouring one, which may be of another kind. Only the nearest neighbours are listed, so longer bonds may be left out. In such a compound of V, HSE06's gap may be too wide as well as too narrow, and the levels' depths err with it. The edges' error also passes into the formation energies of charged states, and of those with a shallow or localised carrier.", "At +2 the search also started with the cation that has lost its O bonded to another anion nearby. The sites were compared without such starts, which only the reported one had. Where that left a charge with several likely forms, r²SCAN relaxed each, and chose among them. A lower form that none of the starts leads to isn't ruled out."]}, "run_times": {"this_property": ["Our DFT code, r²SCAN single point (12 atoms, 60 k-points): 9 s on 4 vCPUs (Intel Xeon Platinum 8375C).", "Our DFT code, HSE06 single point with band energies (12 atoms, 45 k-points, bands at 1 k-point): 47 s on 16 vCPUs (Intel Xeon).", "Our DFT code, r²SCAN single point with band energies (12 atoms, 180 k-points, bands at 4 k-points): 18 s on 4 vCPUs (Intel Xeon).", "Our DFT code, r²SCAN DFPT Γ-point phonons, permittivity and Born charges with their ground state (12 atoms, 60 k-points, further k-points of its own for the field's response): 28 s on 16 vCPUs (AMD EPYC).", "pydefect, finite-size charge corrections, 26 runs: 2 to 6 s each on 4 vCPUs, summing to 77 s.", "Its runs, timed or not, include those on the perfect crystal, and any on an element, but not those behind its hull of competing phases."]}}